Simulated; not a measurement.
{"formula": "NiPd2Pt2", "space_group": "I4/mmm", "property": "magnetic moments under pressure", "method": {"name": "r²SCAN, from cells of slightly less and more volume with the shape and atoms relaxed, at 0 K", "program": "dft", "known_error": "In our tests of r²SCAN on three strongly magnetic metals, the net moment's fall with pressure was within 12% of the measured one in two of them, but three times too small in YFe₂, and in 29 crystals whose d ln m/d ln V was 1 or more, another meta-GGA found no magnetic order in half, and typically differed by a factor of two in the rest."}, "notes": ["The values leave out spin–orbit coupling.", "The remaining notes are on the crystal's structure and ground state.", "r²SCAN can give a metal moments that are too large, or that the real one lacks, and can choose the wrong order."], "structure": {"cell": {"a": 2.737, "c": 19.079}, "sites": [["Ni", "2a", 0, 0, 0], ["Pd", "4e", 0, 0, 0.1972], ["Pt", "4e", 0, 0, 0.4093]], "relaxed_in": "r²SCAN", "starting_structure": "a guess, made by putting other elements into another crystal's structure, and relaxing or resizing it with learned potentials"}, "values": {"log_moment_slope_with_log_volume": 0.42, "hydrostatic_bulk_modulus_GPa": 218}, "ground_state": {"method": "r²SCAN", "program": "dft", "energy_above_hull_meV_per_atom": 0, "magnetic_order": "ferromagnetic"}, "notes_on_the_results": {"notes": ["With 2% less and more volume (steps of 0.02 in ln V), and the shape and atoms relaxed, in the same magnetic order, the pressure changes by +4.60 and −4.11 GPa, which is a bulk modulus of 218 GPa. Each 1% of volume changes a by 0.31% and c by 0.39%.", "The integral of the spin density's size, which is 0.54 μB per atom, changes by −0.87% when squeezed and by +0.80% when stretched, so d ln m/d ln V is 0.42. The net moment changes by −0.015 and +0.014 μB per formula unit."]}, "run_times": {"this_property": ["r²SCAN relaxation in a fixed cell, 5 runs (5 atoms, 1,323 k-points, spin-polarised): from 11 s (1 step) to 19 s (4 steps) on 16 vCPUs (AMD EPYC), summing to 75 s."]}}